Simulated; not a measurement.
{"formula": "ICl", "space_group": "P2_1/c", "property": "relaxed structure and ground state", "method": {"name": "r²SCAN", "program": "VASP 6.6.1", "in_general": "The crystal is relaxed with density functional theory in VASP, a plane-wave PAW code, using r²SCAN, a meta-GGA functional, with spin. DFT starts from a learned potential's guess (PET-MAD or PET-OMat) where that lies near the starting structure, and from the starting structure too where the guess goes far. A few collinear magnetic orders are tried wherever a moment survives, and the relaxation keeps the starting symmetry unless such an order lowers it. All this is at 0 K, for perfectly ordered crystals, without zero-point energy, spin–orbit coupling, a Hubbard U or long-range dispersion forces. VASP gives the energies, forces and stresses, and our own optimiser moves the atoms and the cell, with the stress corrected for the finite cutoff."}, "structure": {"cell": {"a": 12.532, "b": 4.433, "c": 11.811, "beta": 114.57}, "sites": [["I", "4e", 0.1823, 0.1396, 0.108], ["I", "4e", 0.2859, 0.5851, 0.8619], ["Cl", "4e", 0.0928, 0.1594, 0.3835], ["Cl", "4e", 0.4535, 0.7063, 0.3422]], "relaxed_in": "r²SCAN", "starting_structure": "a measured one from the Crystallography Open Database", "before_relaxation": {"space_group": "P2_1/c", "cell": {"a": 12.357, "b": 4.38, "c": 11.9, "beta": 117.45}, "sites": [["I", "4e", 0.179, 0.134, 0.091], ["I", "4e", 0.297, 0.632, 0.861], ["Cl", "4e", 0.084, 0.152, 0.378], ["Cl", "4e", 0.462, 0.642, 0.342]]}}, "values": {"volume_Å3_per_atom": 37.29, "density_g_per_cm3": 3.61, "formation_energy_eV_per_atom": -0.205, "cohesive_energy_eV_per_atom": 1.47, "band_gap_eV": 2.01, "least_direct_gap_eV": 2.12, "magnetic_order": "none"}, "measured": ["Measured at an unlisted temperature: a = 12.357 Å, b = 4.380 Å, c = 11.900 Å and β = 117.45° (Wyckoff, Crystal Structures, volume 1, 1963; COD 9008992). The relaxed volume is 4.4% larger. In the measured cell, the relaxed fractional coordinates put the farthest atom 0.30 Å from its measured place. One I atom's nearest Cl in the measured crystal lies at 2.44 Å, and in the relaxed one those two lie 2.57 Å apart. Either the calculation or the measurement may be at fault, since published coordinates are often much less sure than the cell."], "notes_on_the_results": {"notes": ["Relaxed ICl: space group P2_1/c, 16 atoms in the primitive cell, 37.29 Å³ per atom, 3.61 g/cm³", "Neighbours: I1 has 1 Cl at 2.57 Å and 1 I at 2.90 Å (Cl–I–I 179°). I2 has 2 Cl at 2.39 and 2.76 Å and 1 I at 2.90 Å. Cl1 has 2 I at 2.57 and 2.76 Å (102° apart). Cl2 has 1 I at 2.39 Å.", "The strongest bonds, judged by their lengths, form chains, and the shortest contact between those is Cl–Cl at 3.62 Å.", "DFT ends in this structure both from the starting structure and from a learned potential's guess.", "Formation energy: −0.205 eV per atom, from solid I₂ (space group Cmce) and Cl₂ molecules.", "Cohesive energy: 1.47 eV per atom, from free atoms. The elements' own are I 1.25, Cl 1.28. These all leave out spin–orbit coupling, which usually lowers a free atom's energy more than a bound one's, and so would probably lower the crystal's cohesive energy by up to about 0.17 eV per atom.", "Magnetism: no moments survive from a start with parallel spins.", "Band gap (r²SCAN): 2.01 eV, indirect, from the zone-boundary point k = (0.5, 0, 0) to a point near k = (0.42, 0, −0.54). At their nearest, the two edges' k-points lie 0.25 Å⁻¹ apart. The least direct gap is 2.12 eV, at a point near k = (0.56, 0.02, −0.33). Here k is in the reciprocal axes of the conventional cell."]}, "run_times": {"this_calculation": ["VASP, r²SCAN single point, 2 runs (16 atoms, spin-polarised, light settings): 4.9 min (15 k-points) and 5.0 min (12 k-points) on 4 vCPUs (AMD EPYC).", "The learned potential PET-OMat, finite-difference Hessian to precondition DFT's relaxation, 3 runs (16 atoms): 11 to 12 s each on 4 vCPUs (AMD EPYC), summing to 34 s.", "VASP, r²SCAN relaxation, 3 runs (16 atoms): from 3.5 min (12 k-points, 4 steps) to 5.5 min (8 k-points, 6 steps) on 16 vCPUs, summing to 14 min.", "VASP, r²SCAN single point with band energies (16 atoms, 18 k-points, bands at 110 k-points): 7.5 min on 16 vCPUs (AMD EPYC).", "Together these used 6.4 vCPU-hours."]}}